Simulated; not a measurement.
{"formula": "CrV2Se6", "space_group": "C2/m", "property": "plasma frequency and Fermi velocity", "method": {"name": "r²SCAN+rVV10", "program": "The DFT code and BoltzTraP2 26.3.1", "known_error": "In our tests on 28 metals, its plasma frequencies missed the measured ones by 13% in the median and were mostly too high, most of all in the magnets Fe and FeSn, at 1.7 and 2.6 times the measured."}, "notes": ["BoltzTraP2 interpolated the bands from 2999 irreducible k-points. The sums over the Fermi surface are at 300 K, without spin–orbit coupling. The plasma frequency is Drude's, unscreened. All electrons are taken to have one mean free path λ, which isn't calculated. Correlations that make electrons heavier are left out.", "These are the figures of the magnetic order that is given, and can change much with that order.", "The remaining notes are on the crystal's structure and ground state.", "Without a U, r²SCAN+rVV10 can turn an insulating sulfide or selenide with moments into a metal, as r²SCAN did GaV₄S₈ in our tests, though most such metals had no gap in HSE06 either.", "r²SCAN+rVV10 can give a metal moments that are too large, or that the real one lacks, and can choose the wrong order."], "caution": "The crystal's structure or ground state is in some doubt; see the notes after the results.", "values": {"plasma_frequency_eV": 1.55, "rms_fermi_velocity_1e5_m_per_s": 2.23, "resistivity_times_mean_free_path_1e-16_ohm_m2": 52.1, "lowest_plasma_frequency_eV": 0.33, "highest_plasma_frequency_eV": 2.15, "resistivity_times_mean_free_path_along_best_axis_1e-16_ohm_m2": 29.6, "resistivity_times_mean_free_path_along_worst_axis_1e-16_ohm_m2": 699}, "structure": {"cell": {"a": 15.933, "b": 3.394, "c": 7.423, "beta": 111}, "sites": [["Cr", "2a", 0, 0, 0], ["V", "4i", 0.33, 0, 0.6608], ["Se", "4i", 0.166, 0, 0.09], ["Se", "4i", 0.1655, 0, 0.5808], ["Se", "4i", 0.498, 0, 0.7548]], "relaxed_in": "r²SCAN+rVV10", "starting_structure": "a calculated one from the Alexandria database"}, "ground_state": {"method": "r²SCAN+rVV10", "program": "dft", "energy_above_hull_meV_per_atom": 35, "magnetic_order": "antiferromagnetic", "kind_of_order_is_decided_in_this_method": false}, "notes_on_the_results": {"notes": ["The plasma frequency is 2.15 eV along b, 1.58 at 25° from [101] and 0.33 at 17° from [10−1], with a root mean square of 1.55. On their own k-mesh, these sums have 0.39 states per eV and atom at the Fermi level.", "The resistivity times λ is 29.6 × 10⁻¹⁶ Ω m² along b, 44.7 at 25° from [101] and 699 at 17° from [10−1], with a harmonic mean of 52.1.", "The remaining notes are on the crystal's structure and ground state.", "The magnetic order is undecided, since the lowest states are too close to rank with confidence.", "Against the structure on which the magnetic orders were first compared, the lowest one's relaxation strains the crystal by up to 2.9% and shifts atoms by up to 0.05 Å."]}, "run_times": {"this_property": ["r²SCAN+rVV10 single point with band energies, 17 runs (18 atoms, 300 k-points, spin-polarised): from 57 s (bands at 180 k-points) to 2.2 min (bands at 320 k-points) on 16 vCPUs, summing to 32 min.", "BoltzTraP2, band interpolation and Boltzmann transport, 5 runs (18 atoms, 16 bands): from 3 s (64 irreducible k-points) to 43 s (2,999 irreducible k-points) on 4 vCPUs (Intel Xeon), summing to 61 s.", "Together these used 8.6 vCPU-hours."]}}